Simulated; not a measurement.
{"formula": "ZrPd12In3", "space_group": "P4/mmm", "property": "Bader charges", "method": {"name": "r²SCAN, with Bader's analysis of the density", "program": "our DFT code", "known_error": "In our tests on over 100 crystals, our DFT code's and VASP's mean charges of an element differed by 0.01 e in the median, and by about 0.3 e at most, in perchlorates, where our DFT code's match a calculation with all the electrons."}, "notes": ["Sites are numbered by element in the order of the structure's list, and are given only where an element's atoms differ by 0.05 e or more.", "A Bader charge is not an oxidation state: in a salt it's usually smaller, and in an alloy it also counts how the atoms share the space.", "Our own script averages the atoms' charges, and gives any maximum of the density on a bond between two like atoms of a non-metal or metalloid to those atoms.", "Electrons between the atoms, as in an electride, count as an atom's unless the density has a maximum there."], "structure": {"cell": {"a": 3.996, "c": 16.032}, "sites": [["Zr", "1a", 0, 0, 0], ["Pd", "1c", 0.5, 0.5, 0], ["Pd", "1d", 0.5, 0.5, 0.5], ["Pd", "2h", 0.5, 0.5, 0.2479], ["Pd", "4i", 0, 0.5, 0.1229], ["Pd", "4i", 0, 0.5, 0.3747], ["In", "1b", 0, 0, 0.5], ["In", "2g", 0, 0, 0.2518]], "relaxed_in": "r²SCAN", "starting_structure": "a calculated one from the Alexandria database"}, "values": {"mean_charges_e": {"Zr": 1.83, "Pd": -0.36, "In": 0.84}, "charges_of_unlike_sites_e": {"Pd1": -0.53, "Pd2": -0.29, "Pd3": -0.3, "Pd4": -0.44, "Pd5": -0.29}, "mean_basin_volumes_Å3": {"Zr": 12.3, "Pd": 16.6, "In": 14.7}}, "ground_state": {"method": "r²SCAN", "program": "our DFT code", "energy_above_hull_meV_per_atom": 17, "magnetic_order": "none"}, "run_times": {"this_property": ["Our DFT code, r²SCAN single point with Bader charges (16 atoms, 864 k-points): 36 s on 16 vCPUs (Intel Xeon)."]}}